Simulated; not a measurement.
{"formula": "FeTaO4", "space_group": "C2/m", "property": "effective masses", "method": {"name": "r²SCAN+U without spin–orbit coupling or phonons, as the bare bands' conductivity masses, averaged over each edge's carriers at 300 K", "program": "The DFT code and BoltzTraP2 26.3.1"}, "notes": ["A carrier's mass is the harmonic mean over directions.", "The distance to the next band is the least at one k-point, among the states within 0.1 eV of the edge.", "The masses are averaged over magnetic domains.", "The moments are held in their order, which a real crystal may have lost at 300 K. Another order, even of nearly the same energy, can halve or double a heavy mass.", "These masses can depend strongly on the U, and with the same U two codes differed by a quarter in one of our tests. Real carriers in such a crystal may hop as small polarons, which are left out.", "The remaining notes are on the crystal's structure and ground state.", "In our tests on oxides, the gap in r²SCAN with a U missed measured ones by 0.5 eV on average, and was about as often too wide as too narrow.", "r²SCAN+U can choose the wrong magnetic order, or give one to a crystal that really has none."], "caution": "Some of these results are doubtful; see the notes after them.", "values": {"electron_mass_mₑ": 9.3, "electron_masses_by_direction_mₑ": {"at 18° from [101]": 7.2, "along b": 8.4, "at 17° from [10−1]": 15}, "electron_density_of_states_mass_mₑ": 6.4, "effective_density_of_conduction_states_at_300_K_per_cm3": 4.1e+20, "distance_to_the_next_conduction_band_of_its_spin_eV": 0.02, "hole_mass_mₑ": 4.8, "hole_masses_by_direction_mₑ": {"along b": 3.3, "at 3° from c": 3.4, "at 3° from the normal to the bc plane": 37}, "hole_density_of_states_mass_mₑ": 7.8, "effective_density_of_valence_states_at_300_K_per_cm3": 5.4e+20, "distance_to_the_next_valence_band_of_its_spin_eV": 0.13}, "structure": {"cell": {"a": 12.554, "b": 3.843, "c": 6.672, "beta": 107.52}, "sites": [["Fe", "4i", 0.197, 0, 0.3061], ["Ta", "4i", 0.1042, 0, 0.7234], ["O", "4i", 0.0545, 0, 0.3687], ["O", "4i", 0.1372, 0, 0.008], ["O", "4i", 0.2563, 0, 0.6485], ["O", "4i", 0.3663, 0, 0.3]], "relaxed_in": "r²SCAN+U (U = 2.5 eV on Fe)", "starting_structure": "a calculated one from the Alexandria database"}, "ground_state": {"method": "r²SCAN+U", "program": "dft", "energy_above_hull_meV_per_atom": 9, "magnetic_order": "antiferromagnetic"}, "notes_on_the_results": {"notes": ["The magnetic cell is twice as large as the crystal's primitive cell. That folds the bands, so the next band can be the same one, brought from another wavevector.", "The remaining notes are on the crystal's structure and ground state.", "The crystal lies 9 meV per atom above another structure of this formula, one from the Materials Project in space group P2/c."], "on_the_method": {"known_error": "We have no test on magnets or on bands as narrow as its electrons' and holes', whose masses depend strongly on the functional and the U, and whose real carriers often hop as small polarons."}}, "run_times": {"this_property": ["r²SCAN+U single point with band energies, 5 runs (24 atoms, 144 k-points, spin-polarised): from 22 s (bands at 1 k-point) to 93 s (bands at 320 k-points) on 16 vCPUs (AMD EPYC), summing to 5.0 min.", "BoltzTraP2, band interpolation and Boltzmann transport (24 atoms, 20 bands, 347 irreducible k-points): 9 s on 4 vCPUs (AMD EPYC).", "Together these used 81 vCPU-minutes."]}}